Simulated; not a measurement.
{"formula": "GeTe", "space_group": "R3m", "property": "the elastic constants, and the bulk, shear and Young's moduli", "method": {"name": "small strains, starting from the crystal as relaxed in AM05", "program": "VASP 6.6.1", "run_in": "AM05", "as_run": ["VASP strained the relaxed crystal, in AM05."], "by_quantity": ["bulk modulus: AM05, Hill's mean"], "in_general": "The cell is strained slightly along each independent direction, its atoms are relaxed, and the elastic constants are read from the stresses, in the ground state's own method and magnetic order. The moduli are Hill's means for a dense polycrystal at 0 K. They say how a perfect crystal gives at first, and nothing of when it yields or breaks. Our DFT code, VASP or ABINIT gives the forces and stresses, and our own scripts fit the constants to them. Outside our DFT code they also relax the atoms, and they correct VASP's stress for its cutoff."}, "notes": ["VASP strained the relaxed crystal, in AM05."], "caution": "Some of these results are doubtful; see the notes after them.", "structure": {"cell": {"a": 4.164, "c": 10.539}, "sites": [["Ge", "3a", 0, 0, 0], ["Te", "3a", 0, 0, 0.4737]], "relaxed_in": "AM05", "starting_structure": "a calculated one from the Materials Project"}, "values": {"bulk_modulus_in_GPa": 39, "shear_modulus_in_GPa": 31, "Young's_modulus_in_GPa": 74}, "notes_on_the_results": {"notes": ["Elastic constants in GPa (atoms relaxed under strains of about 1%, x along a and y in the plane of a and b): C₁₁ = 101, C₁₂ = 16.1, C₁₃ = 22.1, C₃₃ = 48.4, C₄₄ = 37.5, C₁₄ = −20.9.", "A polycrystal, by Hill's mean: bulk modulus 39.3 GPa, shear modulus 31.2 GPa, Young's modulus 73.9 GPa, Poisson's ratio 0.19. The crystal is so anisotropic that the mean is only a rough guide, since Reuss's and Voigt's bounds put the shear modulus between 26.2 and 36.2 GPa."]}, "run_times": {"this_calculation": ["The learned potential PET-OMat, finite-difference Hessian to precondition DFT's relaxation, 5 runs (2 atoms): 9 to 10 s each on 4 vCPUs (Intel Xeon), summing to 49 s.", "VASP, AM05 relaxation in a fixed cell for the elastic constants, 5 runs (2 atoms, 1,024 k-points): from 26 s (2 steps) to 83 s (4 steps) on 16 vCPUs, summing to 4.7 min.", "Together these used 78 vCPU-minutes."]}}